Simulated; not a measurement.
{"material": "amorphous Be₀.₅Hf₀.₅O₀.₉₁N₀.₃₉ on monolayer MoS₂", "family": "amorphous insulators on monolayer channels", "design": {"channel": "MoS2", "host": "Hf", "guest": "Be", "share": 0.5, "nitrogen": 0.3}, "what": "one periodic stack of amorphous Be₀.₅Hf₀.₅O₀.₉₁N₀.₃₉ and monolayer MoS₂, with two interfaces", "formula": "Be29Hf29Mo12H8N24O55S24", "method": "A stack is periodic, with one perfect trigonal prismatic sheet of 12 formula units between the two faces of a film of the insulator. The film was melted and quenched alone by the learned potential PET-MAD, with every mass set to 25 u, and four hydrogens on each face, which extra anions balance (two H₂O in an oxide). Restraints kept it within 21 Å, the anions apart, and each hydrogen on an anion near its face. That potential, with D3's dispersion, laid the sheet on the film and set the stack's height. Then r²SCAN+rVV10 relaxed its atoms for up to about eight steps at Γ, and r²SCAN at one other k-point lined up the sheet and the film's middle by the potentials at their atoms. The insulator's edges are medians over 6 cells of the glass alone, which PET-MAD quenched and r²SCAN relaxed. They are from PBE0 with 1/ε∞ of exact exchange, in one snapshot of PET-MAD's zero-point and 300 K vibrations. The sheet is cut from the 2H crystal, as r²SCAN+rVV10 relaxes that. Its edges are the free sheet's in HSE06, each moved as spin–orbit coupling moves r²SCAN's. The code is our DFT code, but for the crystal, the spin–orbit shifts and the glass's ε∞, which are VASP's.", "check_against_measurements": {"summary": "This method failed its check, against 20 barriers for holes by photoemission on MoS₂ and WS₂ of one or more layers. A change of insulator was 1.31 eV off (root mean square), where 0.5 was allowed and predicting no change gives 1.28. The values were 1.0 eV off, and the worst, one each of TiO₂ and ZnO, 2.5 eV. Three changes of channel on silica were 0.95 eV off, against 0.57. Six conduction edges by internal photoemission were from 0.4 eV too low to 1.4 eV too high. These figures are from before hydrogen was tethered to the anions in the melt. The channel's gap, which the barrier for electrons subtracts, is unchecked, as are the density, the permittivity and the bonds.", "properties": {}}, "caveats": ["The barriers rest on the dipoles of the film's faces, which the potential and the assumed amount of hydrogen set, and the standard errors leave that out. The potential feels no long-range field, and nothing keeps a film unpolarised. So a stack's barriers are for the film's middle, between faces whose own can differ by 2 eV. An insulator that is grown on a sheet may meet it quite differently, and its screening of the sheet's gap isn't included.", "A stack has a gap if r²SCAN gives it over 0.3 eV at its one k-point. The others are averaged in, and the mean is unsound if they are the majority.", "By our own rule, a cell is partly crystallised if its cations' strongest Bragg peak is over half a perfect crystal's. Glassy ones have 0.15 to 0.4 of it, and some lie between.", "The hybrid's gaps of these glasses can miss those of real films by about 2 eV either way. Silica's is 9.9 eV against a measured 8.9 (Afanas'ev and Stesmans, 2000).", "The quick quench leaves defects in some films, such as molecules of water, or silicon with under four anions."], "against_photoemission": "This very pair wasn't compared. In the check's Hf₀.₆₄Al₀.₃₆O₁.₈₂ on multilayer MoS₂, the barrier for holes is 0.34 eV below one group's measured value. In the check's HfO₂ on multilayer MoS₂, the barrier for holes is 0.19 eV above the median of 2 series of measurements (whose values span 0.2 eV). Nitrogen moves the valence edge, and this design may miss by another amount.", "this_stack": {"electron_barrier_ev": 2.263, "hole_barrier_ev": 0.426, "r2scan_gap_at_one_k_point_ev": 1.534}, "mean_of_all_stacks": {"electron_barrier_ev": 2.311, "hole_barrier_ev": 0.383, "percent_with_a_gap": 100.0}, "partly_crystallised": false, "strongest_bragg_peak_of_the_cations": 0.152, "closest_pair_across_without_hydrogen": {"atoms": "S–O", "angstrom": 2.9}, "hydrogens_on_no_anion": 0, "oxygens_with_two_or_more_hydrogens": 0, "quench_ps": 14.4, "structure_from_learned_potential": {"lattice_angstrom": [[11.0, 0.0, 0.0], [-5.5, 9.526, 0.0], [0.0, 0.0, 24.498]], "sites_fractional": [["Mo", 0.1871, 0.684, 0.0633], ["S", 0.8553, 0.3508, 0.9996], ["S", 0.8569, 0.3516, 0.1245], ["Mo", 0.3531, 0.0171, 0.0636], ["S", 0.0205, 0.685, 0.0], ["S", 0.0204, 0.6837, 0.1269], ["Mo", 0.1865, 0.1837, 0.0636], ["S", 0.8531, 0.8495, 0.0004], ["S", 0.8526, 0.8509, 0.127], ["Mo", 0.3534, 0.517, 0.0635], ["S", 0.0206, 0.1826, 0.9994], ["S", 0.0201, 0.1848, 0.1264], ["Mo", 0.5191, 0.8494, 0.0629], ["S", 0.1884, 0.5185, 0.9995], ["S", 0.1867, 0.5173, 0.1267], ["Mo", 0.5192, 0.3498, 0.0637], ["S", 0.1862, 0.0168, 0.0003], ["S", 0.1868, 0.0177, 0.1272], ["Mo", 0.6862, 0.6837, 0.064], ["S", 0.353, 0.35, 0.0002], ["S", 0.3531, 0.3506, 0.1272], ["Mo", 0.8533, 0.0169, 0.0631], ["S", 0.5203, 0.6832, 1.0], ["S", 0.5191, 0.684, 0.127], ["Mo", 0.6865, 0.184, 0.0625], ["S", 0.3531, 0.8509, 0.9998], ["S", 0.3534, 0.8503, 0.1268], ["Mo", 0.8539, 0.5177, 0.063], ["S", 0.5187, 0.1838, 0.9998], ["S", 0.5205, 0.1838, 0.1268], ["Mo", 0.0197, 0.8507, 0.064], ["S", 0.6852, 0.5178, 0.001], ["S", 0.6869, 0.5163, 0.1272], ["Mo", 0.0224, 0.3508, 0.0623], ["S", 0.6864, 0.0163, 0.9994], ["S", 0.6847, 0.017, 0.1253], ["O", 0.0617, 0.9399, 0.4949], ["N", 0.5204, 0.2777, 0.6183], ["O", 0.0583, 0.0897, 0.4014], ["Hf", 0.1287, 0.7764, 0.6292], ["Be", 0.3929, 0.1959, 0.3841], ["O", 0.4856, 0.4142, 0.8285], ["Hf", 0.1409, 0.7815, 0.763], ["N", 0.3032, 0.7399, 0.6446], ["N", 0.8126, 0.342, 0.3969], ["Be", 0.6396, 0.7596, 0.7036], ["O", 0.2518, 0.6071, 0.4232], ["Hf", 0.5903, 0.3137, 0.8282], ["N", 0.3276, 0.2743, 0.4249], ["Be", 0.4503, 0.4234, 0.4539], ["Hf", 0.0426, 0.7409, 0.4546], ["N", 0.5293, 0.1779, 0.3946], ["Be", 0.5165, 0.4399, 0.6252], ["N", 0.0037, 0.5711, 0.5978], ["O", 0.029, 0.8771, 0.6005], ["Be", 0.3904, 0.5621, 0.319], ["Be", 0.9701, 0.212, 0.2613], ["Hf", 0.2705, 0.0049, 0.5266], ["O", 0.8542, 0.4971, 0.2935], ["N", 0.4089, 0.5227, 0.4877], ["Hf", 0.7459, 0.0972, 0.754], ["O", 0.1876, 0.7869, 0.5388], ["O", 0.7505, 0.2809, 0.2272], ["Hf", 0.7923, 0.6172, 0.7202], ["Hf", 0.2504, 0.5283, 0.6367], ["Hf", 0.4901, 0.7685, 0.7827], ["O", 0.3226, 0.544, 0.7171], ["N", 0.3659, 0.9958, 0.6002], ["Be", 0.7286, 0.1419, 0.2573], ["O", 0.3644, 0.5687, 0.8186], ["O", 0.148, 0.9675, 0.7932], ["Hf", 0.1489, 0.1813, 0.4747], ["O", 0.1114, 0.591, 0.78], ["Hf", 0.8687, 0.9253, 0.4161], ["O", 0.782, 0.9008, 0.3436], ["Be", 0.6703, 0.214, 0.3612], ["O", 0.2516, 0.1781, 0.5436], ["N", 0.0933, 0.3373, 0.4862], ["O", 0.5169, 0.6531, 0.3579], ["O", 0.7141, 0.4383, 0.7638], ["Be", 0.4628, 0.0284, 0.8067], ["O", 0.5647, 0.4775, 0.6899], ["Be", 0.4427, 0.5544, 0.5546], ["N", 0.4923, 0.8547, 0.488], ["N", 0.243, 0.8862, 0.4298], ["O", 0.7269, 0.1286, 0.5118], ["Hf", 0.9241, 0.2278, 0.5408], ["O", 0.8883, 0.0483, 0.4866], ["Be", 0.1311, 0.4558, 0.3049], ["O", 0.9278, 0.2585, 0.7734], ["O", 0.0408, 0.1469, 0.2949], ["O", 0.4319, 0.2379, 0.7433], ["O", 0.0572, 0.4213, 0.6747], ["Be", 0.2629, 0.0092, 0.3096], ["N", 0.4738, 0.1258, 0.5003], ["Be", 0.7328, 0.1066, 0.6436], ["Hf", 0.6867, 0.9208, 0.5236], ["O", 0.7252, 0.3584, 0.5303], ["O", 0.7958, 0.4632, 0.6611], ["Hf", 0.4345, 0.4533, 0.7557], ["O", 0.863, 0.6863, 0.5137], ["N", 0.8194, 0.0699, 0.2473], ["N", 0.3623, 0.4342, 0.6061], ["Hf", 0.2453, 0.7378, 0.3577], ["O", 0.551, 0.8328, 0.7047], ["O", 0.9994, 0.143, 0.5902], ["O", 0.6683, 0.9309, 0.8045], ["O", 0.8075, 0.8609, 0.5706], ["O", 0.417, 0.1052, 0.849], ["Be", 0.9272, 0.4279, 0.6408], ["O", 0.2699, 0.6016, 0.3064], ["Be", 0.8825, 0.4749, 0.3555], ["N", 0.7268, 0.3874, 0.8899], ["N", 0.3223, 0.1627, 0.3218], ["Hf", 0.1133, 0.4225, 0.7537], ["O", 0.7563, 0.7672, 0.6666], ["O", 0.6185, 0.1519, 0.7964], ["Be", 0.8873, 0.9928, 0.2877], ["Hf", 0.6521, 0.321, 0.4518], ["Be", 0.7034, 0.5014, 0.2852], ["N", 0.1872, 0.8485, 0.3006], ["Hf", 0.6089, 0.3014, 0.6941], ["Hf", 0.4637, 0.6921, 0.4341], ["O", 0.2172, 0.2924, 0.7556], ["O", 0.573, 0.3583, 0.2731], ["Be", 0.4261, 0.3184, 0.2929], ["Be", 0.2724, 0.2655, 0.5985], ["Hf", 0.1956, 0.2449, 0.3479], ["O", 0.2433, 0.1564, 0.6483], ["Be", 0.6309, 0.2594, 0.2661], ["N", 0.6217, 0.1211, 0.6874], ["O", 0.8266, 0.2616, 0.6089], ["O", 0.2387, 0.9283, 0.6984], ["O", 0.0026, 0.9894, 0.7196], ["O", 0.6084, 0.6678, 0.756], ["Hf", 0.806, 0.5297, 0.5729], ["N", 0.9486, 0.8847, 0.2635], ["Hf", 0.0406, 0.4448, 0.424], ["Be", 0.3684, 0.1364, 0.626], ["O", 0.4507, 0.8503, 0.3776], ["Be", 0.8839, 0.3954, 0.2546], ["N", 0.0268, 0.6131, 0.3775], ["Be", 0.9422, 0.8495, 0.5431], ["O", 0.9148, 0.7461, 0.7807], ["Be", 0.2484, 0.4838, 0.5038], ["Be", 0.1054, 0.6037, 0.543], ["N", 0.8921, 0.7555, 0.4078], ["Hf", 0.9313, 0.7281, 0.3248], ["O", 0.0058, 0.6987, 0.6968], ["O", 0.0108, 0.3733, 0.2634], ["Be", 0.6789, 0.721, 0.601], ["Be", 0.9915, 0.9036, 0.7725], ["O", 0.6402, 0.1497, 0.3048], ["O", 0.3562, 0.4115, 0.3034], ["N", 0.2449, 0.5815, 0.5526], ["Hf", 0.9298, 0.9784, 0.642], ["O", 0.6504, 0.5675, 0.5913], ["O", 0.0147, 0.5541, 0.4874], ["O", 0.11, 0.3755, 0.3603], ["N", 0.7328, 0.6463, 0.3041], ["Hf", 0.4516, 0.9846, 0.4343], ["O", 0.6246, 0.4886, 0.4491], ["Hf", 0.386, 0.7936, 0.5653], ["O", 0.5373, 0.72, 0.5761], ["Hf", 0.2208, 0.1188, 0.7305], ["Hf", 0.4296, 0.9266, 0.6865], ["Be", 0.6697, 0.7308, 0.3321], ["N", 0.3771, 0.876, 0.7739], ["Hf", 0.5877, 0.1586, 0.5703], ["O", 0.6131, 0.9838, 0.5949], ["O", 0.8166, 0.0548, 0.679], ["O", 0.6877, 0.7753, 0.4609], ["Be", 0.7461, 0.657, 0.4594], ["H", 0.0394, 0.947, 0.2433], ["H", 0.8786, 0.8191, 0.2354], ["H", 0.8093, 0.0384, 0.2079], ["H", 0.1899, 0.8233, 0.2606], ["H", 0.797, 0.3555, 0.8972], ["H", 0.3198, 0.0759, 0.855], ["H", 0.7575, 0.4783, 0.9101], ["H", 0.3857, 0.5386, 0.8526]]}, "structure_after_r2scan": {"lattice_angstrom": [[11.0, 0.0, 0.0], [-5.5, 9.526, 0.0], [0.0, 0.0, 24.498]], "sites_fractional": [["Mo", 0.2138, 0.7219, 0.0585], ["S", 0.8826, 0.3895, 0.9951], ["S", 0.8821, 0.3903, 0.1214], ["Mo", 0.3804, 0.0555, 0.0586], ["S", 0.0475, 0.7228, 0.9946], ["S", 0.0471, 0.7221, 0.1224], ["Mo", 0.2137, 0.2219, 0.0588], ["S", 0.8802, 0.8888, 0.9948], ["S", 0.8801, 0.8893, 0.1221], ["Mo", 0.3808, 0.5555, 0.0587], ["S", 0.0476, 0.2221, 0.9948], ["S", 0.0468, 0.2219, 0.1226], ["Mo", 0.5466, 0.8886, 0.058], ["S", 0.2146, 0.5557, 0.9947], ["S", 0.2143, 0.5558, 0.1226], ["Mo", 0.5468, 0.3883, 0.0586], ["S", 0.2137, 0.0555, 0.9948], ["S", 0.2137, 0.0551, 0.1226], ["Mo", 0.7135, 0.7223, 0.0587], ["S", 0.3801, 0.3884, 0.995], ["S", 0.3805, 0.3886, 0.1226], ["Mo", 0.8802, 0.0559, 0.0583], ["S", 0.547, 0.7216, 0.9946], ["S", 0.5472, 0.7229, 0.1224], ["Mo", 0.7138, 0.2232, 0.0581], ["S", 0.3798, 0.8887, 0.9945], ["S", 0.3806, 0.8886, 0.1222], ["Mo", 0.8809, 0.556, 0.0582], ["S", 0.5462, 0.2219, 0.9947], ["S", 0.5472, 0.2219, 0.1223], ["Mo", 0.047, 0.8889, 0.0586], ["S", 0.713, 0.5558, 0.9952], ["S", 0.714, 0.5552, 0.1225], ["Mo", 0.0484, 0.3893, 0.0586], ["S", 0.7137, 0.056, 0.9942], ["S", 0.7122, 0.0561, 0.121], ["O", 0.0527, 0.9298, 0.496], ["N", 0.51, 0.2696, 0.6211], ["O", 0.0518, 0.0794, 0.4029], ["Hf", 0.118, 0.7655, 0.631], ["Be", 0.389, 0.1878, 0.3854], ["O", 0.4782, 0.4052, 0.8307], ["Hf", 0.1322, 0.7732, 0.765], ["N", 0.2951, 0.7315, 0.6445], ["N", 0.8072, 0.3305, 0.3977], ["Be", 0.6308, 0.7499, 0.7046], ["O", 0.2479, 0.5957, 0.4232], ["Hf", 0.5828, 0.3059, 0.8299], ["N", 0.3212, 0.2634, 0.4265], ["Be", 0.4457, 0.4124, 0.456], ["Hf", 0.0366, 0.7286, 0.4559], ["N", 0.5245, 0.1686, 0.3959], ["Be", 0.5021, 0.4252, 0.6282], ["N", 0.9896, 0.563, 0.5988], ["O", 0.0222, 0.8692, 0.6013], ["Be", 0.3845, 0.5517, 0.3203], ["Be", 0.9645, 0.1995, 0.2637], ["Hf", 0.2621, 0.9946, 0.5299], ["O", 0.8482, 0.4831, 0.2937], ["N", 0.4085, 0.5143, 0.4912], ["Hf", 0.7379, 0.0892, 0.7544], ["O", 0.1773, 0.775, 0.5394], ["O", 0.7463, 0.2693, 0.2248], ["Hf", 0.7828, 0.6106, 0.7227], ["Hf", 0.2449, 0.5191, 0.6386], ["Hf", 0.4817, 0.7609, 0.7838], ["O", 0.3151, 0.5368, 0.7196], ["N", 0.3568, 0.9886, 0.6032], ["Be", 0.7236, 0.1316, 0.2568], ["O", 0.3621, 0.5623, 0.8213], ["O", 0.1409, 0.9602, 0.7959], ["Hf", 0.1425, 0.17, 0.4762], ["O", 0.1063, 0.5839, 0.782], ["Hf", 0.8638, 0.914, 0.4187], ["O", 0.7783, 0.8886, 0.3459], ["Be", 0.6644, 0.2053, 0.3613], ["O", 0.2446, 0.1684, 0.5458], ["N", 0.0905, 0.3273, 0.4879], ["O", 0.5111, 0.6428, 0.3594], ["O", 0.7037, 0.4311, 0.7658], ["Be", 0.4561, 0.0219, 0.8073], ["O", 0.5548, 0.4695, 0.6915], ["Be", 0.4612, 0.5435, 0.5582], ["N", 0.4861, 0.845, 0.489], ["N", 0.235, 0.873, 0.4291], ["O", 0.7195, 0.1248, 0.512], ["Hf", 0.9184, 0.2208, 0.5413], ["O", 0.8818, 0.0418, 0.4885], ["Be", 0.1263, 0.4446, 0.3056], ["O", 0.9194, 0.2506, 0.7741], ["O", 0.0337, 0.1327, 0.2969], ["O", 0.4231, 0.2294, 0.7451], ["O", 0.0505, 0.4153, 0.6761], ["Be", 0.2565, 0.9995, 0.3108], ["N", 0.4635, 0.1116, 0.5024], ["Be", 0.7274, 0.0999, 0.6439], ["Hf", 0.6795, 0.9153, 0.5253], ["O", 0.7118, 0.35, 0.5334], ["O", 0.7839, 0.4579, 0.6626], ["Hf", 0.4261, 0.4449, 0.7577], ["O", 0.8538, 0.6756, 0.5161], ["N", 0.8133, 0.0572, 0.2484], ["N", 0.3515, 0.4227, 0.6079], ["Hf", 0.2409, 0.7288, 0.3582], ["O", 0.5418, 0.8227, 0.7054], ["O", 0.9935, 0.1365, 0.5915], ["O", 0.6593, 0.9239, 0.8052], ["O", 0.7994, 0.8525, 0.5723], ["O", 0.4107, 0.0959, 0.8514], ["Be", 0.9198, 0.4196, 0.6407], ["O", 0.2643, 0.5907, 0.3071], ["Be", 0.8788, 0.462, 0.356], ["N", 0.7322, 0.3879, 0.8886], ["N", 0.3191, 0.1544, 0.3226], ["Hf", 0.1048, 0.4145, 0.7548], ["O", 0.7465, 0.7551, 0.667], ["O", 0.6104, 0.1472, 0.7955], ["Be", 0.8812, 0.9795, 0.2893], ["Hf", 0.65, 0.3088, 0.4534], ["Be", 0.6978, 0.4878, 0.2865], ["N", 0.1779, 0.8374, 0.3018], ["Hf", 0.6014, 0.2929, 0.6963], ["Hf", 0.4587, 0.6807, 0.4362], ["O", 0.2085, 0.2843, 0.7571], ["O", 0.567, 0.3474, 0.2716], ["Be", 0.421, 0.3093, 0.2935], ["Be", 0.2591, 0.2537, 0.6003], ["Hf", 0.19, 0.2334, 0.3497], ["O", 0.2303, 0.1453, 0.6505], ["Be", 0.6273, 0.2504, 0.2644], ["N", 0.6157, 0.1139, 0.6875], ["O", 0.8233, 0.2568, 0.6101], ["O", 0.2298, 0.9179, 0.7003], ["O", 0.9942, 0.9789, 0.7215], ["O", 0.6025, 0.66, 0.7572], ["Hf", 0.7895, 0.5192, 0.5758], ["N", 0.9392, 0.8695, 0.2645], ["Hf", 0.0396, 0.4353, 0.4254], ["Be", 0.3582, 0.1288, 0.6281], ["O", 0.4455, 0.8412, 0.3789], ["Be", 0.8785, 0.3832, 0.2541], ["N", 0.0216, 0.602, 0.3782], ["Be", 0.9335, 0.8385, 0.5443], ["O", 0.9074, 0.7384, 0.7832], ["Be", 0.2469, 0.4701, 0.5092], ["Be", 0.0904, 0.5905, 0.5446], ["N", 0.8856, 0.7433, 0.4094], ["Hf", 0.9248, 0.7141, 0.3274], ["O", 0.9969, 0.6889, 0.6991], ["O", 0.0052, 0.3603, 0.2641], ["Be", 0.6692, 0.7152, 0.6026], ["Be", 0.9846, 0.8958, 0.7749], ["O", 0.6381, 0.1442, 0.3042], ["O", 0.3509, 0.4015, 0.3045], ["N", 0.2274, 0.5658, 0.5545], ["Hf", 0.9246, 0.9715, 0.643], ["O", 0.6256, 0.5557, 0.5886], ["O", 0.0052, 0.5399, 0.4882], ["O", 0.1047, 0.3641, 0.3608], ["N", 0.726, 0.6316, 0.3066], ["Hf", 0.4428, 0.9739, 0.4352], ["O", 0.6203, 0.4759, 0.4505], ["Hf", 0.3712, 0.7727, 0.5637], ["O", 0.5281, 0.7132, 0.5783], ["Hf", 0.2122, 0.1096, 0.7329], ["Hf", 0.4219, 0.9182, 0.6862], ["Be", 0.6643, 0.7191, 0.3345], ["N", 0.3712, 0.8704, 0.7746], ["Hf", 0.578, 0.1491, 0.5723], ["O", 0.6132, 0.981, 0.596], ["O", 0.8094, 0.0457, 0.6799], ["O", 0.682, 0.7649, 0.4628], ["Be", 0.7398, 0.646, 0.4609], ["H", 0.0311, 0.9309, 0.2446], ["H", 0.8692, 0.8061, 0.2359], ["H", 0.8093, 0.029, 0.2087], ["H", 0.1785, 0.8141, 0.2614], ["H", 0.8044, 0.3566, 0.8916], ["H", 0.3122, 0.0655, 0.855], ["H", 0.7774, 0.4883, 0.9021], ["H", 0.3873, 0.5317, 0.8543]]}, "definitions": "The barrier for holes is the channel's valence edge less the insulator's, and that for electrons is the insulator's conduction edge less the channel's. By our own rule, the glass's valence edge passes over one filled level for every 20 anions, which in oxides usually puts it 0.2 to 0.7 eV under the highest, and with nitrogen can put it further. Its conduction edge passes over up to as many empty levels that are spread over fewer than ten atoms.", "run_times": ["r²SCAN and HSE06 on the channel in our DFT code, 2 runs (3 to 12 atoms): 8 to 30 s each on 16 vCPUs (AMD EPYC, Intel Xeon).", "melt, quench and vibrations of the glass with PET-MAD, 6 runs (120 atoms): 2,384 to 2,789 s each on 4 vCPUs (AMD EPYC).", "r²SCAN relaxation of the glass in our DFT code, 6 runs (120 atoms): 161 to 2,088 s each on 16 vCPUs (AMD EPYC, Intel Xeon).", "levels of the glass in our DFT code, once with HSE06 and twice with dielectric-dependent PBE0, 6 runs (120 atoms): 482 to 999 s each on 16 vCPUs (AMD EPYC, Intel Xeon).", "melt and quench of the film with PET-MAD, 16 runs (145 atoms): 2,393 to 2,933 s each on 4 vCPUs (AMD EPYC).", "relaxation of the sheet on the film with PET-MAD and D3, 16 runs (181 atoms): 491 to 1,113 s each on 4 vCPUs (AMD EPYC).", "r²SCAN+rVV10 relaxation of the stack in our DFT code, 16 runs (181 atoms): 78 to 226 s each on 16 vCPUs (AMD EPYC, Intel Xeon)."]}